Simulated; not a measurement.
{"formula": "Bi25VO40", "space_group": "C2", "property": "band gap", "method": {"name": "HSE06, without phonons or spin–orbit coupling, but for the values that name the coupling", "program": "dft", "known_error": "In our tests on 25 oxides of early transition metals to which it gave 2 to 4 eV, HSE06 missed the measured gap, mostly an edge of absorption, by 0.4 eV on average, and was usually too wide."}, "notes": ["Whether the gap is direct is left open, since the calculated cell is nearly 2 copies of a smaller one, whose bands it folds together.", "The change that spin–orbit coupling makes to the gap is from HSE06 made self-consistent with it.", "HSE06's band edges weren't searched for again with the coupling, so its gap with that may really be narrower."], "caution": "The crystal's structure or ground state is in some doubt; see the notes after the results.", "values": {"band_gap_eV": 2.96, "gap_type": null, "least_direct_gap_eV": null, "band_gap_with_spin_orbit_eV": 2.67}, "structure": {"cell": {"a": 14.591, "b": 10.28, "c": 14.561, "beta": 89.95}, "sites": [["Bi", "2a", 0, 0, 0], ["Bi", "4c", 0.0702, 1.0059, 0.2472], ["Bi", "4c", 0.0761, 0.506, 0.7533], ["Bi", "4c", 0.0766, 0.2041, 0.5995], ["Bi", "4c", 0.0862, 0.6898, 0.0953], ["Bi", "4c", 0.0908, 0.3279, 0.0825], ["Bi", "4c", 0.1026, 0.8454, 0.5762], ["Bi", "4c", 0.1479, 0.3484, 0.328], ["Bi", "4c", 0.1532, 0.8384, 0.8327], ["Bi", "4c", 0.1623, 0.1923, 0.8477], ["Bi", "4c", 0.1738, 0.703, 0.3463], ["Bi", "4c", 0.245, 0.0219, 0.0662], ["Bi", "4c", 0.2495, 0.0525, 0.4277], ["V", "2b", 0, 0.5268, 0.5], ["O", "4c", -0.002, 0.1382, 0.8864], ["O", "4c", 0.0002, 0.3245, 0.3027], ["O", "4c", 0.001, 0.6234, 0.5961], ["O", "4c", 0.001, 0.8415, 0.1821], ["O", "4c", 0.0546, 0.0336, 0.6859], ["O", "4c", 0.0547, 0.5334, 0.1936], ["O", "4c", 0.0963, 0.4299, 0.4989], ["O", "4c", 0.1211, 0.3839, 0.8674], ["O", "4c", 0.1239, 0.8899, 0.3647], ["O", "4c", 0.14, 0.8945, 0.9939], ["O", "4c", 0.1309, 0.1616, 0.3823], ["O", "4c", 0.1298, 0.6479, 0.8704], ["O", "4c", 0.1797, 0.1985, 0.0001], ["O", "4c", 0.1763, 0.2747, 0.1901], ["O", "4c", 0.1805, 0.7729, 0.6834], ["O", "4c", 0.1823, 0.5129, 0.0557], ["O", "4c", 0.1863, 0.2675, 0.6797], ["O", "4c", 0.1896, 1.0154, 0.5556], ["O", "4c", 0.1919, 0.757, 0.1784], ["O", "4c", 0.2002, 0.724, 0.4969]], "relaxed_in": "r²SCAN", "starting_structure": "a calculated one from the Materials Project"}, "ground_state": {"method": "r²SCAN", "program": "dft", "energy_above_hull_meV_per_atom": 3, "band_gap_eV": 2.35, "band_gap_with_spin_orbit_eV": 2.09, "magnetic_order": "none"}, "notes_on_the_results": {"notes": ["The remaining notes are on the crystal's structure and ground state.", "The ground state's band edges weren't searched for again with spin–orbit coupling, so its gap with that may be too wide."]}, "run_times": {"this_property": ["HSE06 single point with band energies, 2 runs (66 atoms, 4 k-points): 2.0 min (bands at 2 k-points) and 2.2 min (bands at 4 k-points) on 32 vCPUs (Intel Xeon).", "HSE06+SOC single point with band energies (66 atoms, 4 k-points, bands at 2 k-points): 13 min on 32 vCPUs (AMD EPYC).", "Together these used 9.4 vCPU-hours."]}}